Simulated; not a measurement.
{"material": "amorphous Si₈₈Y₁₂ oxynitride with 14% N", "family": "silicate, aluminate and oxynitride glasses", "design": {"Al": 0, "Mg": 0, "Sr": 0, "La": 0, "Y": 12, "Sc": 0, "Ta": 0, "Ti": 0, "nitrogen": 14}, "nominal_atomic_percent": {"Si": 31.28, "Y": 4.27, "O": 55.43, "N": 9.02}, "method": "A learned potential (a NEP fitted to r²SCAN) cooled 16 melts of about 400 atoms from 4146 K at 7 K/ps in LAMMPS. Anions were kept from pairing in the melts, and any percentage of N in the name is of the anions. The densities and neighbours are the potential's, at 300 K, over the 16 that stayed amorphous. The mean coordination counts the anions around a cation, which lie within 2.1 Å of Si and 3 Å of Y, or 0.1 Å more for nitrogen. The neighbours are counted in the same way. The rest are means over small cells, which the potential quenched faster. r²SCAN in the DFT code relaxed the atoms without spin, in a cell whose volume the potential had set, and HSE06 was run on the result. A gap lies between a cell's highest filled and lowest empty levels at Γ, so tail and defect states count. The formation energy is from the elements' crystals and O₂ and N₂ molecules, with no correction. The quench is many orders of magnitude faster than any real melt's, and the glass has no hydrogen or pores, so a deposited film may be denser or lighter. This composition may crystallise, unmix or lose nitrogen when it is really melted.", "check_against_measurements": {"summary": "This method's density was compared with 56 measurements on bulk silicate, aluminate and oxynitride glasses, of which 23 were new after the potential's last refit. It was 4% low on average and 11% low at worst, in the only glass with Ta, and a change between two glasses was off by 3.7% (root mean square). Only one glass had Ti, and every one with nitrogen also had Mg, Sr, Sc, Y or La. The number density is the same quantity over the known mean mass, so it has the same errors. No deposited film was compared, and nor was any gap, formation energy or coordination number.", "properties": {"density": {"bar": "met", "least_change_taken_as_resolved": "8%"}, "number density": {"bar": "met", "least_change_taken_as_resolved": "8%"}}}, "density_g_per_cm3": {"mean": 2.68, "standard_error": 0.015}, "atoms_per_nm3": {"mean": 71.053, "standard_error": 0.385}, "mean_coordination": {"mean": 4.237, "standard_error": 0.009}, "formation_energy_ev_per_atom": {"mean": -2.681, "standard_error": 0.002}, "r2scan_gap_ev": {"mean": 3.504, "standard_error": 0.174}, "hse06_gap_ev": {"mean": 4.454, "standard_error": 0.169}, "each_glass_density_g_per_cm3": [2.682, 2.703, 2.645, 2.551, 2.74, 2.716, 2.71, 2.59, 2.631, 2.641, 2.701, 2.708, 2.74, 2.66, 2.669, 2.801], "neighbours": {"Si": {"O": {"number": 3.236, "distance_angstrom": 1.633}, "N": {"number": 0.766, "distance_angstrom": 1.724}}, "Y": {"O": {"number": 5.161, "distance_angstrom": 2.368}, "N": {"number": 0.792, "distance_angstrom": 2.43}}}, "small_cells": {"asked": 6, "relaxed": 6, "with_hse06": 6, "whose_relaxation_ended_early": 0, "with_crystalline_order": 0}, "run_times": ["a learned potential's quench at 7 K/ps in LAMMPS, 4 melts to a run, 4 runs (397 to 402 atoms): 2,911 to 4,230 s each on 4 vCPUs (AMD EPYC, Intel Xeon).", "a learned potential's quench of 6 small cells in LAMMPS (79 atoms): 269 s on 4 vCPUs (AMD EPYC).", "r²SCAN relaxation, 6 runs (79 to 81 atoms): 29 to 46 s each on 16 vCPUs (AMD EPYC, Intel Xeon).", "r²SCAN single point, 6 runs (79 to 81 atoms): 5 to 9 s each on 16 vCPUs (AMD EPYC, Intel Xeon).", "HSE06 single point, 6 runs (79 to 81 atoms): 12 to 59 s each on 16 vCPUs (AMD EPYC, Intel Xeon)."]}